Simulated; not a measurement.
{"formula": "Na3Li(SO4)2·6H2O", "space_group": "R3c", "property": "the elastic constants, and the bulk, shear and Young's moduli", "method": {"name": "small strains, starting from the crystal as relaxed in r²SCAN+rVV10", "program": "our DFT code", "run_in": "r²SCAN+rVV10", "as_run": ["Our DFT code strained the relaxed crystal, in r²SCAN+rVV10."], "in_general": "The cell is strained slightly along each independent direction, its atoms are relaxed, and the elastic constants are read from the stresses, in the ground state's own method and magnetic order. The moduli are Hill's means for a dense polycrystal at 0 K. They say how a perfect crystal gives at first, and nothing of when it yields or breaks. Our DFT code, VASP or ABINIT gives the forces and stresses, and our own scripts fit the constants to them. Outside our DFT code they also relax the atoms, and they correct VASP's stress for its cutoff."}, "notes": ["Our DFT code strained the relaxed crystal, in r²SCAN+rVV10."], "structure": {"cell": {"a": 8.307, "c": 29.801}, "sites": [["Na", "18b", 0.0306, 0.2613, 0], ["Li", "6a", 0, 0, 0.2615], ["H", "18b", 0.0051, 0.3297, 0.8745], ["H", "18b", 0.0362, 0.4389, 0.4598], ["H", "18b", 0.0976, 0.3401, 0.4249], ["H", "18b", 0.1481, 0.4557, 0.2402], ["S", "6a", 0, 0, 0.1497], ["S", "6a", 0, 0, 0.3981], ["O", "6a", 0, 0, 0.1985], ["O", "6a", 0, 0, 0.4478], ["O", "18b", 0.0604, 0.1905, 0.3811], ["O", "18b", 0.1215, 0.4256, 0.2083], ["O", "18b", 0.1428, 0.4275, 0.4503], ["O", "18b", 0.1816, 0.4862, 0.2988]], "relaxed_in": "r²SCAN+rVV10", "starting_structure": "a calculated one from the Open Quantum Materials Database"}, "values": {"bulk_modulus_in_GPa": 37, "shear_modulus_in_GPa": 17, "Young's_modulus_in_GPa": 43}, "notes_on_the_results": {"notes": ["Elastic constants in GPa (atoms relaxed under strains of about 1%, x along a and y in the plane of a and b): C₁₁ = 60.6, C₁₂ = 25.4, C₁₃ = 24.0, C₃₃ = 62.3, C₄₄ = 15.3, C₁₄ = −3.2.", "A polycrystal, by Hill's mean: bulk modulus 36.7 GPa, shear modulus 16.7 GPa, Young's modulus 43.5 GPa, Poisson's ratio 0.30."]}, "run_times": {"this_calculation": ["Our DFT code, r²SCAN+rVV10 relaxation in a fixed cell for the elastic constants, 5 runs (64 atoms, 36 k-points): from 43 s (6 steps) to 71 s (5 steps) on 16 vCPUs, summing to 4.5 min."]}}